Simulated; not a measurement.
{"formula": "MgAl2Cl8", "space_group": "C2/c", "property": "orbital make-up of the electronic states", "method": {"name": "r²SCAN+rVV10, with Löwdin's projections of the states", "program": "our DFT code", "known_error": "In our tests on 61 crystals, our DFT code and VASP agreed within 0.05 eV on a centre and 1 point on a share nine times in ten, but another choice of orbitals often changes a share by 10 to 60% of itself, and typically moves a centre by 0.1 eV, or by 0.3 for an early metal's d and 0.7 for a metal's p."}, "notes": ["Our DFT code projects the states on free atoms' orbitals, made orthogonal by Löwdin's method, and our own script averages over energy, so counts and shares are approximate.", "A shell's centre is the mean energy of the middle 80% of its filled states, over all its element's atoms, and its marks are the means around their 10% and 90% points. Its count includes its share of the bonds, so a formally empty shell has one too.", "Energies are from the valence-band top, and states are counted down to −17 eV. A shell may have gaps between its marks, so its centre is a mean and needn't be a level. Weight in a distant band can pull a mark far out, and the centre too.", "The shares of the highest filled and the lowest empty state are means over any states that are degenerate with them. Those within 0.3 eV can differ, since a flatter band nearby can outweigh that state.", "The remaining notes are on the crystal's structure and ground state.", "The gap of a halide in r²SCAN+rVV10 is typically 25 to 35% too narrow, by our tests."], "caution": "Some of these results are doubtful; see the notes after them.", "values": {"filled_shells": {"Al 3p": {"electrons_per_atom": 1.5, "centre_eV": null, "lower_mark_eV": null, "upper_mark_eV": -1.7}, "Cl 3p": {"electrons_per_atom": 5.5, "centre_eV": -1.56, "lower_mark_eV": -3.5, "upper_mark_eV": -0.2}}, "shares_within_0.3_eV_of_the_valence_band_top_percent": {"Cl 3p": 98, "Al 3p": 1, "the rest": 1}, "shares_within_0.3_eV_of_the_conduction_band_bottom_percent": {"Cl 3p": 14, "Al 3p": 6, "the rest": 80}, "shares_of_the_highest_filled_state_percent": {"Cl 3p": 98, "Al 3p": 1, "the rest": 1}, "shares_of_the_lowest_empty_state_percent": {"Cl 3p": 12, "Al 3p": 4, "the rest": 83}}, "structure": {"cell": {"a": 16.918, "b": 7.57, "c": 11.626, "beta": 131.61}, "sites": [["Mg", "4e", 0, 0.012, 0.25], ["Al", "8f", 0.0896, 0.2556, 0.0349], ["Cl", "8f", 0.07, 0.2275, 0.6858], ["Cl", "8f", 0.0897, 0.2496, 0.2219], ["Cl", "8f", 0.1598, 0.0185, 0.0291], ["Cl", "8f", 0.1631, 0.4882, 0.0504]], "relaxed_in": "r²SCAN+rVV10", "starting_structure": "a calculated one from the Materials Project"}, "ground_state": {"method": "r²SCAN+rVV10", "program": "our DFT code", "energy_above_hull_meV_per_atom": 20, "magnetic_order": "none"}, "notes_on_the_results": {"notes": ["Part of Al 3p lies far down, among the s bands, which pull its lower mark down to −14.1 eV, and can pull its centre too, which comes out at −7.37 eV, so neither is given as a value.", "The rest of the states lies in shells that aren't named, such as most elements' outer s, or in no orbital, as between the atoms. At the conduction-band bottom it is so large that the named shells are a poor description. Most metals' empty p shells aren't projected on, so their neighbours' counts and shares take in part of that weight.", "The remaining notes are on the crystal's structure and ground state.", "Learned potentials relaxed some other structures of this formula and put them higher, and DFT didn't calculate them, so one may still be lower."]}, "run_times": {"this_property": ["Our DFT code, r²SCAN+rVV10 single point with density of states (22 atoms, 4×4×4 k-mesh, 9×9×9 k-mesh for the density of states): 63 s on 16 vCPUs (AMD EPYC)."]}}